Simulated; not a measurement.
{"formula": "KNaOsF6", "space_group": "P312", "property": "a calculation that gave no result", "of": {"calculation": "magnetocrystalline anisotropy", "settings": {"functional": "r2SCAN", "self-consistent": false}}, "method": {"name": "magnetocrystalline anisotropy, for the crystal as relaxed in r²SCAN", "program": "dft"}, "notes": ["The remaining notes are on the crystal's structure and ground state.", "The magnetic orders were compared without spin–orbit coupling, which is strong on Os, and can change which is lowest.", "r²SCAN can choose the wrong magnetic order, or give one to a crystal that really has none."], "caution": "The crystal's structure or ground state is in some doubt; see the notes after the results.", "structure": {"cell": {"a": 5.726, "c": 5.4}, "sites": [["K", "1a", 0, 0, 0], ["Na", "1d", "1/3", "2/3", 0.5], ["Os", "1f", "2/3", "1/3", 0.5], ["F", "6l", 0.3859, 0.0435, 0.6983]], "relaxed_in": "r²SCAN", "starting_structure": "a calculated one from the Alexandria database"}, "ground_state": {"method": "r²SCAN", "program": "dft", "energy_above_hull_meV_per_atom": 41, "magnetic_order": "ferromagnetic", "kind_of_order_is_decided_in_this_method": false}, "notes_on_the_results": {"notes": ["The anisotropy is not settled, since second variation couldn't be solved, and self-consistent runs alone aren't made for an order of so low a symmetry. The finest k-mesh has 90 points, with a smearing of 0.05 eV.", "The remaining notes are on the crystal's structure and ground state.", "The magnetic order is undecided, since the lowest states are too close to rank with confidence.", "A distortion to a lower symmetry strains the crystal by up to 1.3% and shifts atoms by up to 0.05 Å, which is averaged out in the structure that is given.", "Without a U, the gap in r²SCAN of a compound with moments on an open d shell can be several times too narrow.", "By the formula's charges, its Os has four 5d electrons, and in an octahedron spin–orbit coupling usually leaves such an ion with no moment (J = 0). So the real crystal may well have no moments on Os, and no order of them. In our tests K₂OsBr₆ and Ba₂YIrO₆ kept their moments even with the coupling, though both are really non-magnetic (Warzanowski et al., doi:10.1103/PhysRevB.108.125120, 2023; and Hammerath et al., arXiv:1707.06027, 2017)."]}, "run_times": {"this_calculation": ["r²SCAN single point with force-theorem magnetic anisotropy, stopped by an error (9 atoms, 90 k-points, spin-polarised): 44 s on 16 vCPUs (Intel Xeon).", "r²SCAN single point (9 atoms, 90 k-points, spin-polarised): 97 s on 4 vCPUs (Intel Xeon).", "pymatgen, Ewald sums of magnetic dipoles: 1 s on 4 vCPUs (AMD EPYC).", "Together these used 18 vCPU-minutes."]}}